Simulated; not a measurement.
{"formula": "Na4CdGe2Se6", "space_group": "C2", "property": "orbital make-up of the electronic states", "method": {"name": "r²SCAN, with Löwdin's projections of the states", "program": "our DFT code", "known_error": "In our tests on 61 crystals, our DFT code and VASP agreed within 0.05 eV on a centre and 1 point on a share nine times in ten, but another choice of orbitals often changes a share by 10 to 60% of itself, and typically moves a centre by 0.1 eV, or by 0.3 for an early metal's d and 0.7 for a metal's p."}, "notes": ["Our DFT code projects the states on free atoms' orbitals, made orthogonal by Löwdin's method, and our own script averages over energy, so counts and shares are approximate.", "A shell's centre is the mean energy of the middle 80% of its filled states, over all its element's atoms, and its marks are the means around their 10% and 90% points. Its count includes its share of the bonds, so a formally empty shell has one too.", "In our tests against measurement (in arXiv:1505.05245 and arXiv:2007.11150), r²SCAN put the d states of Zn and Cd 1.6 to 3.2 eV too high.", "Energies are from the valence-band top, and states are counted down to −17 eV. A shell may have gaps between its marks, so its centre is a mean and needn't be a level. Weight in a distant band can pull a mark far out, and the centre too.", "The shares of the highest filled and the lowest empty state are means over any states that are degenerate with them. Those within 0.3 eV can differ, since a flatter band nearby can outweigh that state.", "The rest of the states lies in shells that aren't named, such as most elements' outer s, or in no orbital, as between the atoms. Most metals' empty p shells aren't projected on, so their neighbours' counts and shares take in part of that weight.", "These states are calculated without spin–orbit coupling, which would split Se 4p.", "The remaining notes are on the crystal's structure and ground state.", "The gap in r²SCAN is typically 20 to 30% too narrow, by our tests."], "structure": {"cell": {"a": 7.839, "b": 12.082, "c": 7.104, "beta": 106.97}, "sites": [["Na", "2a", 0, 0, 0], ["Na", "2a", 0, 0.3085, 0], ["Na", "2a", 0, 0.6666, 0], ["Na", "2b", 0, 0.8419, 0.5], ["Cd", "2b", 0, 0.4764, 0.5], ["Ge", "4c", 0.1611, 0.1591, 0.5564], ["Se", "4c", 0.2342, 0.5015, 0.2494], ["Se", "4c", 0.2337, 0.6511, 0.7215], ["Se", "4c", 0.2381, 0.3248, 0.7422]], "relaxed_in": "r²SCAN", "starting_structure": "a guess, made by putting other elements into another crystal's structure, and relaxing or resizing it with learned potentials"}, "values": {"filled_shells": {"Cd 4d": {"electrons_per_atom": 10.0, "centre_eV": -7.68, "lower_mark_eV": -7.8, "upper_mark_eV": -7.6}, "Ge 4s": {"electrons_per_atom": 1.3, "centre_eV": -8.91, "lower_mark_eV": -13.3, "upper_mark_eV": -5.3}, "Ge 4p": {"electrons_per_atom": 2.4, "centre_eV": null, "lower_mark_eV": null, "upper_mark_eV": -1.5}, "Se 4p": {"electrons_per_atom": 4.9, "centre_eV": -1.6, "lower_mark_eV": -4.0, "upper_mark_eV": -0.3}}, "shares_within_0.3_eV_of_the_valence_band_top_percent": {"Se 4p": 91, "Ge 4p": 4, "Ge 4s": 1, "Cd 4d": 1, "the rest": 3}, "shares_within_0.3_eV_of_the_conduction_band_bottom_percent": {"Se 4p": 48, "Ge 4s": 29, "Ge 4p": 3, "the rest": 20}, "shares_of_the_highest_filled_state_percent": {"Se 4p": 97, "Cd 4d": 2, "Ge 4p": 1, "the rest": 1}, "shares_of_the_lowest_empty_state_percent": {"Se 4p": 50, "Ge 4s": 32, "Ge 4p": 2, "the rest": 17}}, "ground_state": {"method": "r²SCAN", "program": "our DFT code", "energy_above_hull_meV_per_atom": 1, "magnetic_order": "none"}, "notes_on_the_results": {"notes": ["Part of Ge 4p lies far down, among the s bands, which pull its lower mark down to −12.1 eV, and can pull its centre too, which comes out at −4.72 eV, so neither is given as a value."]}, "run_times": {"this_property": ["Our DFT code, r²SCAN single point with density of states (13 atoms, 4×4×4 k-mesh, 648-point k-mesh for the density of states): 1.7 min on 16 vCPUs (Intel Xeon)."]}}